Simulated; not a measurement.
{"formula": "Sr2AuSn3", "space_group": "Fmmm", "property": "plasma frequency and Fermi velocity", "method": {"name": "r²SCAN", "program": "The DFT code and BoltzTraP2 26.3.1", "known_error": "In our tests on 28 metals, its plasma frequencies missed the measured ones by 13% in the median and were mostly too high, most of all in the magnets Fe and FeSn, at 1.7 and 2.6 times the measured."}, "notes": ["BoltzTraP2 interpolated the bands from 258 irreducible k-points. The sums over the Fermi surface are at 300 K, without spin–orbit coupling. The plasma frequency is Drude's, unscreened. All electrons are taken to have one mean free path λ, which isn't calculated. Correlations that make electrons heavier are left out."], "structure": {"cell": {"a": 9.539, "b": 9.454, "c": 16.36}, "sites": [["Sr", "8f", 0.25, 0.25, 0.25], ["Sr", "8g", 0.2483, 0, 0], ["Au", "8i", 0, 0, 0.3335], ["Sn", "8i", 0, 0, 0.1712], ["Sn", "16m", 0, 0.2429, 0.4146]], "relaxed_in": "r²SCAN", "starting_structure": "a calculated one from the Alexandria database"}, "values": {"plasma_frequency_eV": 2.05, "rms_fermi_velocity_1e5_m_per_s": 4.58, "resistivity_times_mean_free_path_1e-16_ohm_m2": 57.9, "lowest_plasma_frequency_eV": 1.39, "highest_plasma_frequency_eV": 2.37, "resistivity_times_mean_free_path_along_best_axis_1e-16_ohm_m2": 44.4, "resistivity_times_mean_free_path_along_worst_axis_1e-16_ohm_m2": 130}, "ground_state": {"method": "r²SCAN", "program": "dft", "energy_above_hull_meV_per_atom": 31, "magnetic_order": "none"}, "notes_on_the_results": {"notes": ["The plasma frequency is 2.37 eV along b, 2.24 along c and 1.39 along a, with a root mean square of 2.05. On their own k-mesh, these sums have 0.23 states per eV and atom at the Fermi level.", "The resistivity times λ is 44.4 × 10⁻¹⁶ Ω m² along c, 46.4 along b and 130 along a, with a harmonic mean of 57.9."]}, "run_times": {"this_property": ["r²SCAN single point with band energies, 5 runs (12 atoms, 147 k-points): from 16 s (bands at 45 k-points) to 51 s (bands at 320 k-points) on 16 vCPUs (AMD EPYC), summing to 2.9 min.", "BoltzTraP2, band interpolation and Boltzmann transport, 3 runs (12 atoms): from 3 s (6 bands, 45 irreducible k-points) to 5 s (7 bands, 110 irreducible k-points) on 4 vCPUs (Intel Xeon), summing to 11 s.", "Together these used 48 vCPU-minutes."]}}